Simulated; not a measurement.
{"material": "amorphous SiO₂/largely crystalline HfO₂ with an oxide layer of 50% Be and 50% Ga", "family": "dipole layers between amorphous silica and largely crystalline hafnia", "design": {"dopant": "Be", "codopant": "Ga", "share": 50}, "added_cations_1e14_per_cm2": {"Be": 3.63, "Ga": 3.63}, "method": "Learned potentials made this structure. NEP89 quenched the two films, and PET-MAD relaxed them, and then, with every mass set to 25 u, melted the middle of the stack at 5000 K, held it at 3200 K for 4.5 ps, cooled it to 1400 K in 9 ps and then to 100 K, and relaxed it. r²SCAN at 500 eV (PAW, Γ point, dipole correction) then relaxed it for up to 12 steps, towards 0.12 eV/Å. Atoms tagged 0 stayed where the potentials put them, and those tagged 2 moved as one body. The undoped stacks' and crystalline oxides' values were calculated beforehand in the DFT code, with the same PAW files. A threshold shift is the vacuum step of a blank, which is the same stack with a layer of HfO₂, less this stack's.", "check_against_measurements": "This method missed its check: for six elements, differences between mean shifts were 0.32 V off, where 0.25 was allowed and predicting no change gives 0.44. That supports a large change's direction, and not its size. The other quantities are unchecked. No measured shift was compared for Be. No measured shift was compared for Ga.", "limits": "There is no silicon channel, gate metal or fixed charge, and the layer was put at the interface by hand. The potentials have no explicit long-range electrostatics. PET-MAD's energies favour large dipoles more than r²SCAN's do, so it probably exaggerates differences between layers. The slab's free faces can set its gap. The melt's height is fixed by an assumed volume for each oxide, which the added thickness mostly repeats.", "note": "This is one small glass. Its step scatters from glass to glass by 0.6 to 1.2 V, depending on the layer, so only the mean of many is a prediction. A state's shares are as the DFT code divides it among the atoms, and another division would give other shares.", "zero_of_the_shifts": "The blank only adds HfO₂ to HfO₂, which should shift nothing, yet its vacuum step lies 0.26 ± 0.05 V from that of the stack with no layer, for an unknown cause. So the zero of these shifts is unsure by about that much, and those from the blank were mostly more negative than the measured ones.", "threshold_shift_of_all_cells_V": {"mean": 0.03, "standard_error": 0.076, "cells": 126, "mean_from_the_stack_with_no_layer": 0.293}, "r2SCAN": {"vacuum_step_hafnia_less_silica_eV": -0.955, "slab_gap_eV": 3.606, "highest_filled_state_shares": {"Si": 0.0, "O": 0.96, "Hf": 0.04, "Ga": 0.0, "Be": 0.0}, "lowest_empty_state_shares": {"Si": 0.02, "O": 0.51, "Hf": 0.32, "Ga": 0.14, "Be": 0.01}, "threshold_shift_V": -0.441, "largest_force_left_eV_per_angstrom": 0.273, "dopants": {"Be": {"effective_coordination_number": 3.22, "oxygen_bond_angstrom": 1.605, "share_of_its_oxygens_on_Si": 0.27, "share_of_its_oxygens_on_Hf": 0.73}, "Ga": {"effective_coordination_number": 3.95, "oxygen_bond_angstrom": 1.86, "share_of_its_oxygens_on_Si": 0.43, "share_of_its_oxygens_on_Hf": 0.64}}, "Si_O_Si_bridges": 42, "oxygens_on_one_Si": 12, "O_O_bonds": 0}, "structure_from_the_learned_potentials": {"cell_angstrom": [10.5, 10.5, 28.0], "elements": "Si O O Si O O O O O O O O O O Si O O O O Si O Si O Si O O O Si O O Si O Si Si O O O O O Si O O Si Si Si Si Si O O O O O O Si Si O O O Si Si Si Si O O O O O O Si Si O O O O Hf O O Hf Hf O O Hf O O O O O Hf Hf O O Hf Hf O O Hf O O O O O Hf O O O Hf Hf Hf O O Hf O O O Hf O O O O O O O O Hf O Hf Hf Hf Hf O O O O O O O O Hf Hf Hf Hf O O O O O Ga O O Ga Be O O Ga O O Ga Be Be Be O O", "tags": "100111110011010010000000101011011001100100010100000110010011110011111001221221222221111112221121211121212221121212221122112211212111221212221111111111111111111111", "positions_angstrom": [[5.497, 4.959, 9.82], [6.033, 1.217, 6.277], [3.886, 8.082, 8.593], [3.146, 3.236, 10.927], [8.169, 10.297, 12.883], [10.313, 8.335, 11.172], [10.38, 0.155, 9.656], [6.827, 4.124, 10.253], [4.447, 2.524, 8.003], [1.002, 2.716, 5.24], [3.991, 2.665, 12.186], [8.334, 2.196, 11.515], [8.086, 0.843, 7.963], [1.56, 7.598, 9.707], [3.244, 1.565, 8.533], [6.092, 9.52, 7.809], [1.906, 4.033, 11.434], [9.304, 9.105, 8.012], [6.905, 5.936, 6.005], [1.547, 9.244, 5.844], [5.449, 5.414, 8.256], [9.769, 4.477, 8.473], [0.288, 3.91, 7.372], [2.596, 6.413, 5.967], [3.854, 10.185, 12.782], [10.462, 9.365, 5.565], [7.881, 10.356, 10.306], [6.982, 0.121, 6.979], [5.591, 7.453, 13.085], [4.166, 4.12, 10.054], [2.14, 1.703, 5.855], [8.897, 4.738, 11.874], [4.514, 6.724, 12.119], [4.805, 9.402, 8.78], [7.857, 9.764, 5.911], [9.146, 3.387, 9.449], [3.605, 5.618, 12.965], [8.753, 5.523, 7.782], [1.642, 5.239, 5.369], [5.344, 2.425, 12.946], [5.622, 3.816, 6.104], [9.032, 7.354, 5.948], [8.516, 5.862, 6.218], [7.631, 0.761, 11.638], [4.952, 2.414, 6.453], [7.859, 0.194, 14.455], [9.152, 8.893, 6.376], [4.192, 6.049, 5.947], [2.104, 0.169, 5.303], [2.278, 7.878, 5.262], [9.487, 4.816, 5.357], [2.763, 1.964, 9.995], [2.21, 9.87, 10.712], [5.515, 5.344, 6.62], [2.284, 7.912, 8.344], [4.925, 9.585, 10.405], [2.138, 6.531, 7.522], [2.01, 1.713, 7.491], [8.919, 10.378, 9.002], [0.599, 9.88, 10.894], [0.452, 6.803, 10.55], [8.297, 3.686, 10.831], [3.814, 0.082, 8.371], [1.738, 9.137, 7.447], [10.398, 5.649, 9.563], [6.416, 9.903, 14.753], [5.355, 6.218, 10.836], [6.251, 3.717, 13.232], [3.618, 9.409, 11.408], [0.465, 4.179, 5.782], [3.65, 2.209, 5.505], [3.431, 7.828, 11.681], [7.303, 9.985, 22.694], [2.056, 2.974, 22.711], [1.589, 8.259, 18.64], [2.056, 9.978, 22.699], [4.499, 6.471, 22.76], [4.579, 6.435, 17.374], [5.928, 2.974, 21.22], [9.743, 2.978, 22.757], [7.303, 2.981, 22.687], [0.683, 9.979, 21.227], [9.745, 6.481, 22.751], [4.852, 1.9, 14.475], [3.199, 4.222, 15.408], [8.149, 9.533, 17.764], [8.692, 6.944, 17.748], [4.846, 10.333, 17.66], [9.17, 6.09, 15.991], [2.055, 6.481, 22.71], [4.499, 2.969, 22.755], [0.685, 2.98, 21.236], [7.484, 2.716, 17.716], [8.804, 4.33, 17.659], [10.068, 4.728, 20.942], [5.995, 7.81, 14.944], [2.092, 8.226, 20.747], [5.977, 1.386, 17.047], [5.928, 9.734, 19.143], [9.078, 1.584, 17.672], [7.34, 8.228, 20.742], [10.213, 8.944, 13.49], [10.066, 8.23, 20.936], [0.649, 6.503, 19.12], [2.095, 4.731, 20.754], [8.598, 8.229, 22.324], [3.347, 1.221, 22.332], [9.79, 10.335, 17.23], [4.546, 6.433, 15.358], [7.341, 4.736, 20.738], [1.906, 1.195, 18.55], [4.498, 9.971, 22.758], [0.666, 5.093, 16.546], [9.744, 9.979, 22.75], [8.594, 1.229, 22.321], [7.338, 1.229, 20.736], [8.955, 4.52, 14.695], [5.691, 8.234, 17.069], [10.067, 1.232, 20.937], [4.812, 1.222, 20.936], [0.519, 10.115, 19.04], [0.714, 8.684, 16.874], [4.817, 4.725, 20.945], [3.347, 8.221, 22.333], [6.168, 3.263, 19.115], [7.255, 8.053, 18.58], [8.595, 4.728, 22.324], [4.567, 3.022, 16.431], [5.929, 9.975, 21.225], [0.906, 2.963, 18.99], [5.876, 6.287, 19.012], [9.154, 9.916, 15.127], [2.091, 1.234, 20.748], [4.815, 8.222, 20.942], [3.595, 1.747, 17.635], [7.305, 6.48, 22.703], [7.868, 1.732, 14.783], [0.686, 6.479, 21.233], [5.934, 6.475, 21.23], [3.35, 4.722, 22.338], [0.085, 4.689, 18.405], [4.385, 4.51, 17.867], [3.025, 9.889, 18.489], [7.369, 6.646, 15.404], [2.945, 7.217, 17.751], [0.214, 10.494, 12.309], [10.016, 5.319, 13.21], [3.83, 9.849, 15.777], [9.773, 7.021, 14.207], [4.645, 0.079, 14.294], [3.796, 5.366, 14.484], [1.15, 4.743, 13.912], [1.199, 0.763, 16.657], [7.472, 3.526, 14.559], [0.837, 6.238, 12.008], [6.492, 3.745, 16.173], [1.947, 9.727, 15.848], [5.392, 4.621, 19.124], [1.602, 4.592, 15.344], [1.939, 5.1, 12.53], [1.418, 9.101, 14.265], [6.146, 1.172, 12.228]]}, "structure_after_r2SCAN": {"cell_angstrom": [10.5, 10.5, 28.0], "elements": "Si O O Si O O O O O O O O O O Si O O O O Si O Si O Si O O O Si O O Si O Si Si O O O O O Si O O Si Si Si Si Si O O O O O O Si Si O O O Si Si Si Si O O O O O O Si Si O O O O Hf O O Hf Hf O O Hf O O O O O Hf Hf O O Hf Hf O O Hf O O O O O Hf O O O Hf Hf Hf O O Hf O O O Hf O O O O O O O O Hf O Hf Hf Hf Hf O O O O O O O O Hf Hf Hf Hf O O O O O Ga O O Ga Be O O Ga O O Ga Be Be Be O O", "tags": "100111110011010010000000101011011001100100010100000110010011110011111001221221222221111112221121211121212221121212221122112211212111221212221111111111111111111111", "positions_angstrom": [[5.491, 4.91, 9.806], [6.033, 1.217, 6.277], [3.886, 8.082, 8.593], [3.099, 3.21, 10.942], [8.055, 10.268, 12.728], [10.222, 8.188, 11.003], [10.252, 0.129, 9.834], [6.832, 4.078, 10.171], [4.447, 2.524, 8.003], [1.002, 2.716, 5.24], [3.8, 2.601, 12.285], [8.198, 2.06, 11.374], [8.086, 0.843, 7.963], [1.625, 7.477, 9.712], [3.244, 1.565, 8.533], [6.092, 9.52, 7.809], [1.859, 4.097, 11.314], [9.304, 9.105, 8.012], [6.905, 5.936, 6.005], [1.547, 9.244, 5.844], [5.449, 5.414, 8.256], [9.769, 4.477, 8.473], [0.288, 3.91, 7.372], [2.596, 6.413, 5.967], [3.782, 10.029, 12.769], [10.462, 9.365, 5.565], [7.722, 10.213, 10.194], [6.982, 0.121, 6.979], [5.564, 7.283, 13.141], [4.209, 4.02, 10.112], [2.14, 1.703, 5.855], [8.9, 4.56, 11.801], [4.495, 6.606, 12.133], [4.805, 9.402, 8.78], [7.857, 9.764, 5.911], [9.142, 3.325, 9.375], [3.555, 5.46, 12.903], [8.753, 5.523, 7.782], [1.642, 5.239, 5.369], [5.172, 2.101, 12.904], [5.622, 3.816, 6.104], [9.032, 7.354, 5.948], [8.516, 5.862, 6.218], [7.458, 0.639, 11.506], [4.952, 2.414, 6.453], [8.01, -0.255, 14.336], [9.152, 8.893, 6.376], [4.192, 6.049, 5.947], [2.104, 0.169, 5.303], [2.278, 7.878, 5.262], [9.487, 4.816, 5.357], [2.748, 1.934, 10.0], [2.131, 9.767, 10.706], [5.515, 5.344, 6.62], [2.284, 7.912, 8.344], [4.874, 9.522, 10.407], [2.138, 6.531, 7.522], [2.01, 1.713, 7.491], [8.868, 10.338, 9.014], [0.519, 9.756, 10.977], [0.464, 6.732, 10.514], [8.258, 3.553, 10.737], [3.814, 0.082, 8.371], [1.738, 9.137, 7.447], [10.401, 5.57, 9.581], [6.587, 9.389, 14.65], [5.367, 6.141, 10.85], [6.171, 3.312, 13.275], [3.556, 9.284, 11.379], [0.465, 4.179, 5.782], [3.65, 2.209, 5.505], [3.423, 7.698, 11.644], [7.463, 9.133, 22.484], [2.216, 2.122, 22.501], [1.715, 7.405, 18.427], [2.216, 9.127, 22.489], [4.659, 5.619, 22.55], [4.683, 5.571, 17.14], [6.088, 2.122, 21.01], [9.903, 2.126, 22.547], [7.463, 2.13, 22.478], [0.843, 9.128, 21.018], [9.905, 5.63, 22.541], [4.827, 1.384, 14.384], [3.25, 3.778, 15.299], [8.333, 8.25, 17.121], [8.93, 5.852, 18.0], [4.911, 9.546, 17.571], [9.212, 5.403, 16.036], [2.215, 5.63, 22.5], [4.659, 2.117, 22.545], [0.845, 2.129, 21.026], [7.523, 1.823, 17.455], [8.854, 3.376, 17.35], [10.228, 3.877, 20.732], [6.176, 7.287, 15.008], [2.252, 7.375, 20.538], [5.91, 0.636, 16.836], [6.229, 8.966, 18.92], [8.983, 0.514, 17.598], [7.5, 7.377, 20.533], [10.518, 8.132, 13.302], [10.226, 7.378, 20.726], [0.887, 5.641, 18.951], [2.255, 3.88, 20.545], [8.758, 7.378, 22.115], [3.507, 0.37, 22.123], [9.865, 9.433, 16.957], [4.761, 5.838, 15.165], [7.501, 3.885, 20.529], [1.902, 0.381, 18.366], [4.658, 9.12, 22.548], [0.668, 4.397, 16.463], [9.904, 9.128, 22.541], [8.754, 0.377, 22.112], [7.498, 0.378, 20.526], [8.94, 3.936, 14.594], [5.652, 7.53, 17.01], [10.227, 0.381, 20.728], [4.972, 0.371, 20.726], [0.584, 9.231, 18.828], [0.836, 7.816, 16.639], [4.977, 3.874, 20.735], [3.507, 7.369, 22.123], [6.256, 2.427, 18.896], [7.353, 7.149, 18.39], [8.755, 3.877, 22.115], [4.523, 2.31, 16.349], [6.089, 9.123, 21.015], [0.9, 2.152, 18.79], [6.006, 5.466, 18.787], [9.301, 9.351, 14.818], [2.251, 0.382, 20.538], [4.975, 7.371, 20.732], [3.572, 0.991, 17.517], [7.465, 5.629, 22.494], [7.945, 1.22, 14.979], [0.846, 5.628, 21.023], [6.094, 5.624, 21.02], [3.51, 3.871, 22.128], [0.013, 3.91, 18.308], [4.344, 3.726, 17.834], [3.106, 9.086, 18.342], [7.341, 5.937, 15.706], [3.092, 6.457, 17.47], [0.25, 10.019, 12.52], [9.943, 4.849, 13.24], [3.998, 9.143, 15.625], [9.658, 6.483, 14.277], [4.814, -0.483, 14.204], [3.87, 4.9, 14.335], [1.17, 4.496, 13.828], [1.252, -0.104, 16.457], [7.409, 2.987, 14.562], [0.766, 6.304, 12.077], [6.386, 3.118, 16.128], [2.113, 8.909, 15.676], [5.449, 3.772, 18.973], [1.654, 4.139, 15.251], [1.926, 5.053, 12.514], [1.72, 8.207, 14.077], [5.933, 1.01, 11.954]]}, "run_times": ["melt and quench of 2 cells with the learned potential PET-MAD, 64 runs (162 atoms): 2,162 to 5,181 s each on 4 vCPUs (AMD EPYC, Intel Xeon).", "r²SCAN relaxation, 127 runs (162 atoms): 99 to 544 s each on 16 vCPUs (AMD EPYC, Intel Xeon).", "HSE06 single point, 4 runs (162 atoms): 390 to 727 s each on 16 vCPUs (AMD EPYC, Intel Xeon)."]}